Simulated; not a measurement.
{"formula": "Ti2VIn", "space_group": "P4/mmm", "property": "magnetic ordering temperature, exchange couplings and magnons", "method": {"name": "r²SCAN linear response, with a classical Monte Carlo", "program": "The DFT code and UppASD 6.0.2"}, "notes": ["The spins are turned slightly, with all the electrons free to relax, and the energy is mapped on E = −Σ J e·e over pairs of unit vectors, so a positive J favours parallel spins.", "The Curie–Weiss temperature is much rougher than an ordering temperature, and can have the wrong sign where couplings compete.", "A coupling's neighbours are the number of such pairs that an atom of its first site has, on average.", "The remaining notes are on the crystal's structure and ground state.", "r²SCAN can give a metal moments that are too large, or that the real one lacks, and can choose the wrong order."], "caution": "Some of these results are doubtful; see the notes after them.", "structure": {"cell": {"a": 3.295, "c": 6.407}, "sites": [["Ti", "2g", 0, 0, 0.2175], ["V", "1c", 0.5, 0.5, 0], ["In", "1d", 0.5, 0.5, 0.5]], "relaxed_in": "r²SCAN", "starting_structure": "a calculated one from the Open Quantum Materials Database"}, "values": {"neel_temperature_K": 213, "mean_field_temperature_K": 279, "curie_weiss_temperature_K": 183, "model_keeps_the_order": true, "magnon_bandwidth_meV": 204, "mean_spins_with_what_they_induce_μB": {"V": 1.16}, "chief_couplings": [{"pair": "V–V", "distance_Å": 3.29, "neighbours": 4, "spins": "parallel", "J_meV": 7.9}, {"pair": "V–V", "distance_Å": 4.66, "neighbours": 4, "spins": "parallel", "J_meV": 9.7}, {"pair": "V–V", "distance_Å": 6.41, "neighbours": 2, "spins": "opposed", "J_meV": -1.0}, {"pair": "V–V", "distance_Å": 6.59, "neighbours": 4, "spins": "parallel", "J_meV": -1.0}, {"pair": "V–V", "distance_Å": 7.37, "neighbours": 8, "spins": "parallel", "J_meV": -1.6}, {"pair": "V–V", "distance_Å": 7.92, "neighbours": 8, "spins": "opposed", "J_meV": -0.9}, {"pair": "V–V", "distance_Å": 9.88, "neighbours": 4, "spins": "parallel", "J_meV": 1.2}]}, "ground_state": {"method": "r²SCAN", "program": "dft", "energy_above_hull_meV_per_atom": 0, "magnetic_order": "antiferromagnetic"}, "notes_on_the_results": {"notes": ["In this calculation it is a metal. The moment on Ti (0.32 μB) counts as induced, and not as a spin. Induced moments are by Hirshfeld's partitioning.", "All of one atom's couplings add up to: V +72.2 meV. In such a sum each counts as positive where it favours this order. The model fades them out between 12 and 24 Å, and each sum is of the faded ones, though the chief couplings are given whole. In the model, parallel spins lie 12 meV per spin above this order, with the structure held.", "In the model this order is stable against every small turn, so no spiral, canting or other order lies lower.", "Moments this small change their size as they turn, which the model leaves out, so the temperatures may be wrong by a factor of two or more.", "The magnons are from linear spin-wave theory without anisotropy, and long waves travel at 28 km/s in the fastest direction and 19 in the slowest. But the long waves depend too much on distant couplings for that to be given as a value. The higher magnons would be broadened by the electrons' spin flips. The model holds these small moments at a fixed size, so its magnons may be far off.", "The response is on a k-mesh of 648 points, with a smearing of 0.1 eV.", "A metal's distant couplings converge slowly. In our test on 142 metals of up to 16 atoms, by the force theorem, a k-mesh 1.5 times as fine, with the couplings faded out by 36 Å, changed the mean-field temperature by a median 1%. It changed those stiffnesses and magnon speeds that we would give as values by a median 3%, and one in ten by over 14%, and it reversed the order's stability against small turns in 9 of the metals."]}, "run_times": {"this_property": ["r²SCAN single point (8 atoms, 128 k-points, spin-polarised, light settings): 9 s on 4 vCPUs (AMD EPYC).", "r²SCAN single point with exchange couplings (8 atoms, 648 k-points, spin-polarised): 8.0 min on 8 vCPUs (Intel Xeon).", "UppASD, classical Heisenberg Monte Carlo temperature scan with the model's ground state and spin waves (2 spins and 838 couplings per cell, supercells of some thousands of spins): 6.2 min on 2 vCPUs (AMD EPYC).", "Together these used 77 vCPU-minutes."]}}